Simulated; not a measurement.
{"formula": "CaPdSn", "space_group": "Pnma", "property": "vacancy", "of": {"defect": "Pd vacancy", "charge": 0}, "method": {"name": "r²SCAN supercell, relaxed in a fixed cell", "program": "dft", "known_error": "In 25 pure metals the vacancy's energy was 0.3 eV from the measured one on average and up to 1.1 eV off; no alloy or metallic compound was checked, and of magnetic compounds only two oxides, whose O vacancies were 0.3 and 0.9 eV too high."}, "notes": ["It is in a supercell of 48 atoms that repeats every 10.8 Å.", "In the compound the chemical potential of Pd is at most its element's, and wherever it is lower, the vacancy costs less by as much.", "The values leave out spin–orbit coupling."], "caution": "The crystal's structure or ground state is in some doubt; see the notes after the results.", "values": {"formation_energy_with_its_atom_put_in_its_element_eV": 1.81, "the_same_with_no_atom_moved_eV": 1.84, "element_as": "fcc Pd (space group Fm-3m, ferromagnetic in r²SCAN, unlike the real metal; the moments lower that metal by about 10 meV per Pd atom)", "change_of_net_moment_muB": 0.0}, "structure": {"cell": {"a": 7.36, "b": 4.637, "c": 7.967}, "sites": [["Ca", "4c", 0.0192, 0.25, 0.1884], ["Pd", "4c", 0.2933, 0.25, 0.8961], ["Sn", "4c", 0.1699, 0.25, 0.575]], "relaxed_in": "r²SCAN", "starting_structure": "a calculated one from the Materials Project"}, "ground_state": {"method": "r²SCAN", "program": "dft", "energy_above_hull_meV_per_atom": 0, "magnetic_order": "none"}, "notes_on_the_results": {"notes": ["Relaxing moves the nearest atoms: 4 Sn by 0.01 Å inwards on average; 3 Ca by 0.02 Å inwards on average.", "A learned potential (PET-OMat) gave DFT its first guess, and found no other low minimum by pushing the atoms around this vacancy.", "The remaining notes are on the crystal's structure and ground state.", "Learned potentials relaxed some other structures of this formula and put them higher, and DFT didn't calculate them, so one may still be lower."]}, "run_times": {"this_property": ["The learned potential PET-OMat, relaxations of a supercell with a vacancy (47 atoms, 1 defect position): 34 s on 16 vCPUs (AMD EPYC).", "r²SCAN relaxation in a fixed cell, 2 runs (16 k-points, 4 steps): 47 s (47 atoms) and 60 s (48 atoms) on 16 vCPUs (Intel Xeon).", "r²SCAN single point, 4 runs (47 atoms): from 34 s (16 k-points) to 2.4 min (128 k-points) on 16 vCPUs (Intel Xeon), summing to 5.4 min.", "r²SCAN single point, 2 runs (12 atoms): 12 s (64 k-points) and 37 s (512 k-points) on 4 vCPUs (Intel Xeon).", "Together these used 2.1 vCPU-hours.", "Its runs, timed or not, include those on the perfect crystal, but not any shared ones behind its element's energy."]}}